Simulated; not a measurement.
{"formula": "UNpBr6", "space_group": "C2/m", "property": "effective masses", "method": {"name": "r²SCAN+rVV10 without spin–orbit coupling or phonons, as the bare bands' conductivity masses, averaged over each edge's carriers at 300 K", "program": "The DFT code and BoltzTraP2 26.3.1"}, "notes": ["A carrier's mass is the harmonic mean over directions.", "The distance to the next band is the least at one k-point, among the states within 0.1 eV of the edge.", "The masses are averaged over magnetic domains.", "The moments are held in their order, which a real crystal may have lost at 300 K. Another order, even of nearly the same energy, can halve or double a heavy mass.", "Values are capped at 50 mₑ. A heavier mass is only rough, and the interpolation's noise can make it far too light.", "In reality an actinide's 5f bands are much changed by spin–orbit coupling and by correlation, which are left out, so the figures for any edge that is made of them are only a rough guide.", "The remaining notes are on the crystal's structure and ground state.", "A partly filled 5f shell has several states in r²SCAN, and a calculation can end in one that is up to 0.1 eV per atom above the lowest, with another gap and another ranking of the magnetic orders.", "The ground state's moments on uranium and neptunium are the spins alone, without the orbital moments that spin–orbit coupling brings. The real moments on uranium and neptunium, and their order, may be quite different, or they may vanish.", "r²SCAN puts the filled 5f levels of uranium and neptunium too high and the empty ones too low, so the real gap may be much wider than r²SCAN's, as it was by 1.5 to 2 eV in our tests of three dioxides.", "r²SCAN+rVV10 can choose the wrong magnetic order, or give one to a crystal that really has none."], "caution": "Some of these results are doubtful; see the notes after them.", "structure": {"cell": {"a": 7.193, "b": 11.673, "c": 7.201, "beta": 106.57}, "sites": [["U", "2a", 0, 0, 0], ["Np", "2d", 0, 0.5, 0.5], ["Br", "4i", 0.25, 0, 0.7488], ["Br", "8j", 0.2516, 0.1675, 0.2505]], "relaxed_in": "r²SCAN+rVV10", "starting_structure": "a calculated one from the Alexandria database"}, "values": {"electron_mass_mₑ": "over 50", "electron_masses_by_direction_mₑ": {"along c": "over 50", "along b": "over 50", "normal to the bc plane": "over 50"}, "electron_mass_within_layers_mₑ": "over 50", "electron_density_of_states_mass_mₑ": 24, "effective_density_of_conduction_states_at_300_K_per_cm3": 3e+21, "distance_to_the_next_conduction_band_of_its_spin_eV": 0.05, "hole_mass_mₑ": "over 50", "hole_masses_by_direction_mₑ": {"at 7° from c": "over 50", "along b": "over 50", "at 7° from the normal to the bc plane": "over 50"}, "hole_mass_within_layers_mₑ": "over 50", "hole_density_of_states_mass_mₑ": 28, "effective_density_of_valence_states_at_300_K_per_cm3": 3.6e+21, "distance_to_the_next_valence_band_of_its_spin_eV": 0.01}, "ground_state": {"method": "r²SCAN+rVV10", "program": "dft", "energy_above_hull_meV_per_atom": 106, "magnetic_order": "antiferromagnetic", "kind_of_order_is_decided_in_this_method": false}, "notes_on_the_results": {"notes": ["Electrons: 150 mₑ along c, 2000 along b and 2300 normal to the bc plane, with a harmonic mean of 390. Within the layers the mass runs from 150 mₑ along c to 2300 normal to the bc plane, with a harmonic mean of 270. Their density-of-states mass, with all bands and valleys, is 24.2 mₑ. At the edge's own wavevector, the next band of its spin lies 0.05 eV higher. Among the states within 0.1 eV of the edge, that vertical distance is no smaller.", "Holes: 160 mₑ at 7° from c, 270 along b and 710 at 7° from the normal to the bc plane, with a harmonic mean of 260. Within the layers the mass runs from 160 mₑ at 7° from c to 710 at 7° from the normal to the bc plane, with a harmonic mean of 260. Their density-of-states mass, with all bands and valleys, is 27.6 mₑ. At the edge's own wavevector, the next band of its spin lies 0.04 eV lower. Among the states within 0.1 eV of the edge, that vertical distance falls to about 0.01 eV.", "The gap of these bands, 0.95 eV, is well under HSE06's, 2.49, so their edges may be other states than the real ones, or have other shapes.", "The magnetic cell is twice as large as the crystal's primitive cell. That folds the bands, so the next band can be the same one, brought from another wavevector.", "A check of the slopes at some points suggests that the interpolation makes the holes about 9% too heavy.", "The remaining notes are on the crystal's structure and ground state.", "The magnetic order is undecided, since the lowest states are too close to rank with confidence.", "An earlier run with moments ended about 31 meV per atom below the ground state that is given, in a state of the electrons that the final runs didn't find again. So the crystal's energy is probably too high by about that, and the differences between its magnetic orders are in doubt."], "on_the_method": {"known_error": "We have no test on magnets or on bands as narrow as its electrons' and holes', whose masses depend strongly on the functional, and whose real carriers often hop as small polarons."}}, "run_times": {"this_property": ["r²SCAN+rVV10 single point with band energies, 5 runs (16 atoms, 80 k-points, spin-polarised): from 7.5 min (bands at 40 k-points) to 63 min (bands at 320 k-points) on 16 vCPUs, summing to 1.8 h.", "BoltzTraP2, band interpolation and Boltzmann transport (16 atoms, 14 bands, 56 irreducible k-points): 5 s on 4 vCPUs (AMD EPYC).", "Together these used 29 vCPU-hours."]}}